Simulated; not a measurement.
{"formula": "Li2CdSiS4", "space_group": "Pmn2_1", "property": "Seebeck coefficient against doping and temperature", "of": {"carriers": "holes"}, "method": {"name": "Boltzmann equation at a constant relaxation time, on HSE06's bands with spin–orbit coupling, as our own script fitted them to its levels and r²SCAN's", "program": "The DFT code and BoltzTraP2 26.3.1", "known_error": "In our only tests with gaps over 1 eV in r²SCAN, on three oxides and TiCoSb, whose gaps reach 2.2 eV, it fell short of all 14 measured coefficients, typically by a third."}, "notes": ["BoltzTraP2 interpolated the bands from 167 k-points that symmetry leaves distinct, and misses further points near the edges by about 1 meV.", "Each mass is that of one parabolic band with as many holes and the same conductivity or Seebeck coefficient.", "The values without an axis are for grains of all orientations side by side.", "While one sign of carrier conducts, the coefficient depends on how the relaxation time changes with energy, and not on its length. The second set of values has scattering in proportion to the density of states, which in doped crystals missed measurements by more, nearly always falling short, and sometimes had the wrong sign.", "The highest power factor is sought among the dopings of 10¹⁷ to 10²¹ per cm³ that give the coefficient the carriers' own sign, and leave the Fermi level within 0.5 eV of the gap.", "Doping only moves the Fermi level in the static crystal's bands, which is crude at 10²¹ per cm³. Phonon drag and polarons are left out, and whether the crystal can be so doped or so heated isn't calculated.", "The remaining notes are on the crystal's structure and ground state.", "The gap in r²SCAN is typically 20 to 30% too narrow, by our tests."], "structure": {"cell": {"a": 7.662, "b": 6.801, "c": 6.342}, "sites": [["Li", "4b", 0.2457, 0.1702, 0], ["Cd", "2a", 0, 0.3554, 0.4998], ["Si", "2a", 0, 0.6756, 1.0006], ["S", "2a", 0, 0.3761, 0.903], ["S", "2a", 0, 0.6947, 0.3361], ["S", "4b", 0.223, 0.8282, 0.8825]], "relaxed_in": "r²SCAN", "starting_structure": "a calculated one from the Open Quantum Materials Database"}, "values": {"net_doping_per_cm3": [1e+18, 1e+19, 1e+20, 1e+21], "seebeck_coefficient_microvolt_per_K": {"300 K": [616, 419, 229, 65], "600 K": [699, 501, 304, 121], "900 K": [752, 554, 357, 168]}, "seebeck_coefficient_with_scattering_by_density_of_states_microvolt_per_K": {"300 K": [524, 329, 160, 31], "600 K": [638, 440, 246, 68], "900 K": [694, 496, 299, 109]}, "seebeck_coefficient_by_axis_microvolt_per_K": {"a": {"300 K": [623, 426, 234, 64], "600 K": [698, 500, 302, 114], "900 K": [743, 545, 347, 154]}, "b": {"300 K": [574, 377, 192, 84], "600 K": [708, 510, 318, 169], "900 K": [800, 602, 407, 232]}, "c": {"300 K": [606, 410, 223, 63], "600 K": [702, 504, 308, 134], "900 K": [769, 571, 374, 192]}}, "conductivity_over_relaxation_time_1e18_per_ohm_m_s": {"300 K": [0.018, 0.18, 1.8, 14], "600 K": [0.014, 0.14, 1.3, 11], "900 K": [0.0097, 0.096, 0.94, 7.9]}, "conductivity_over_relaxation_time_by_axis_1e18_per_ohm_m_s": {"a": {"300 K": [0.041, 0.41, 4.0, 32], "600 K": [0.031, 0.31, 3.0, 24], "900 K": [0.021, 0.21, 2.1, 17]}, "b": {"300 K": [0.0047, 0.046, 0.4, 2.3], "600 K": [0.0029, 0.029, 0.28, 2.3], "900 K": [0.0024, 0.024, 0.23, 2.1]}, "c": {"300 K": [0.0099, 0.098, 0.91, 6.8], "600 K": [0.0071, 0.07, 0.69, 5.5], "900 K": [0.0052, 0.052, 0.51, 4.4]}}, "fermi_level_below_the_valence_band_top_eV": {"300 K": [-0.11, -0.05, 0.01, 0.12], "600 K": [-0.3, -0.18, -0.06, 0.09], "900 K": [-0.51, -0.33, -0.15, 0.04]}, "conductivity_mass_in_electron_masses": {"300 K": [1.5, 1.5, 1.6, 2.1], "600 K": [2.1, 2.1, 2.1, 2.6], "900 K": [2.9, 2.9, 3.0, 3.6]}, "seebeck_mass_in_electron_masses": {"300 K": [2.6, 2.6, 2.6, 2.2], "600 K": [2.5, 2.5, 2.5, 2.3], "900 K": [2.5, 2.5, 2.5, 2.4]}, "highest_power_factor_over_relaxation_time_1e10_W_per_m_K2_s": {"300 K": 11, "600 K": 18, "900 K": 23}, "doping_at_that_power_factor_per_cm3": {"300 K": 2e+20, "600 K": 5e+20, "900 K": 8e+20}, "seebeck_coefficient_at_that_power_factor_microvolt_per_K": {"300 K": 161, "600 K": 179, "900 K": 183}, "gap_of_these_bands_eV": 3.87}, "ground_state": {"method": "r²SCAN", "program": "dft", "energy_above_hull_meV_per_atom": 0, "magnetic_order": "none"}, "notes_on_the_results": {"notes": ["The bands are r²SCAN's, corrected by a fit to HSE06's own levels at 38 k-points. Near the edges the fit misses a point that is left out of it by about 2 meV, on average.", "The bands have a gap of 3.87 eV, against a gap of 3.23 eV in r²SCAN with spin–orbit coupling.", "Within 0.3 eV of their top, the valence bands have maxima at the zone-boundary point k = (0, 0.5, 0) (one valley), at Γ (one valley, 0.03 eV lower), at Γ (one valley, 0.13 eV lower), at the zone-boundary point k = (0, 0, 0.5) (one valley, in one spin–orbit branch, 0.18 eV lower) and further off at other points. Here k is in the reciprocal axes of the conventional cell. Valleys with a barrier of under 15 meV between them count as one. Where the coupling parts the spins, a valley that is named for a point may lie beside it."]}, "run_times": {"this_property": ["r²SCAN+SOC single point with band energies, 5 runs (16 atoms, 36 k-points): from 14 s (bands at 8 k-points) to 56 s (bands at 79 k-points) on 16 vCPUs (AMD EPYC), summing to 2.7 min.", "Gaussian-process model of a hybrid's correction to the bands, 3 runs: 2 s each on 4 vCPUs (AMD EPYC), summing to 6 s.", "HSE06+SOC single point with band energies, 3 runs (16 atoms, 3×3×3 k-mesh, light settings): from 87 s (bands at 9 k-points) to 99 s (bands at 12 k-points) on 32 vCPUs (AMD EPYC), summing to 4.7 min.", "BoltzTraP2, band interpolation and Boltzmann transport (16 atoms, 28 bands, 167 irreducible k-points): 6 s on 4 vCPUs (AMD EPYC).", "BoltzTraP2, band interpolation and search for valleys (16 atoms, 28 bands, 167 irreducible k-points): 3 s on 4 vCPUs (AMD EPYC).", "Together these used 3.2 vCPU-hours."]}}